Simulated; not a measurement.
{"formula": "LaMn4Se8", "space_group": "R-3m", "property": "relaxed structure and formation energy", "method": {"name": "r²SCAN+rVV10", "program": "dft"}, "notes": ["A learned potential took the relaxation's first steps, and DFT finished it. No distortion of lower symmetry was looked for, except any that an order of spins or orbitals brings, so the crystal may be unstable against one.", "The hull is built from a list of measured and predicted phases of these elements, in the same method. Most of those were relaxed by a learned potential and then loosely by DFT, which in a few left the potential's cell as it was.", "In our tests the cohesive energies of 22 transition metals missed by 0.4 eV per atom on average, and a compound carries its elements' errors in proportion.", "The states at the Fermi level are averaged over about 0.1 eV.", "A label such as Mn1 counts that element's sites, in the structure's order.", "Our list of phases has no other structure of this formula, so none was compared.", "Without a U, r²SCAN+rVV10 can turn an insulating sulfide or selenide with moments into a metal, as r²SCAN did GaV₄S₈ in our tests, though most such metals had no gap in HSE06 either.", "r²SCAN+rVV10 can give a metal moments that are too large, or that the real one lacks, and can choose the wrong order."], "caution": "Some of these results are doubtful; see the notes after them.", "values": {"formation_energy_eV_per_atom": -0.964, "energy_above_hull_meV_per_atom": 110, "cohesive_energy_eV_per_atom": 4.02, "band_gap_eV": 0.0, "states_at_fermi_level_per_eV_per_atom": 0.52, "unenhanced_sommerfeld_coefficient_mJ_per_K2_per_mol_of_atoms": 1.23, "density_g_per_cm3": 4.98, "volume_Å3_per_atom": 25.39, "magnetic_order": "ferromagnetic", "kind_of_order_is_decided_in_this_method": false, "net_moment_μB_per_formula_unit": 15.0, "dimensions_of_bonding": 3, "is_polar": false, "nearest_neighbours_Å": {"Mn–Se": 2.53, "La–Se": 2.96}, "neighbours": {"La": "6 Se at 2.96 Å [LaSe₆ octahedron, angles 77 to 103°]", "Mn1": "6 Se at 2.57 Å [MnSe₆ octahedron]", "Mn2": "6 Se (2 at 2.53 and 4 at 2.56 Å) [MnSe₆ octahedron]", "Se1": "3 Mn at 2.53 Å", "Se2": "3 Mn (2 at 2.56 and 1 at 2.57 Å) and 1 La at 2.96 Å"}, "shortest_distances_of_other_pairs_Å": {"Mn–Mn": 3.69}, "lowest_mixture_of_other_formulas": [{"formula": "MnSe2", "space_group": "P-3m1", "share_of_atoms": 0.462, "formation_energy_eV_per_atom": -0.685, "structure_is_by_analogy": true}, {"formula": "MnSe", "space_group": "P6_3/mmc", "share_of_atoms": 0.308, "formation_energy_eV_per_atom": -0.93, "structure_is_from": "the Materials Project"}, {"formula": "LaSe2", "space_group": "P2_1/c", "share_of_atoms": 0.231, "formation_energy_eV_per_atom": -2.043, "structure_is_from": "the Materials Project"}], "energy_above_that_mixture_meV_per_atom": 110}, "structure": {"cell": {"a": 7.375, "c": 21.023}, "sites": [["La", "3a", 0, 0, 0], ["Mn", "3b", 0, 0, 0.5], ["Mn", "9d", 0.5, 0, 0.5], ["Se", "6c", 0, 0, 0.2319], ["Se", "18h", 0.1662, 0.8338, 0.0984]], "relaxed_in": "r²SCAN+rVV10", "before_relaxation": {"source": "a calculated one from the Alexandria database", "space_group": "R-3m", "cell": {"a": 7.381, "c": 21.071}, "sites": [["La", "3a", 0, 0, 0], ["Mn", "3b", 0, 0, 0.5], ["Mn", "9d", 0.5, 0, 0.5], ["Se", "6c", 0, 0, 0.2318], ["Se", "18h", 0.1648, 0.8352, 0.0999]]}}, "notes_on_the_results": {"notes": ["Through its 6 Se, La shares edges with 6 Mn, and corners with 6 Mn. Through its 6 Se, Mn1 shares edges with 6 Mn, and corners with 6 La. Through its 6 Se, Mn2 shares edges with 2 La and 6 Mn.", "The formation energy is relative to double hcp La, antiferromagnetic δ-Mn (lower in r²SCAN+rVV10 than its usual form) and trigonal Se.", "The MnSe₂ in the mixture lies 50 meV per atom below a measured form, which is in space group Pa-3 (COD 1010097).", "The magnetic order is undecided, since the lowest states are too close to rank with confidence.", "The Mn ions lie on a symmetry axis and, by a rough count from the net moment, may have their d level partly filled, and no run started from a Jahn–Teller distortion that alternates from ion to ion. So r²SCAN+rVV10 could have missed a gap that needs such a distortion, or an order of the orbitals or charges."], "on_the_method": {"known_error": "On compounds with a large volume per atom in our tests, it missed measured formation enthalpies by 0.06 eV per atom and volumes by 1.7% on average. Its competing phases and elements may have used any of our builds. Put on one zero, their energies agreed within 0.13 meV per atom in nine of ten, but about one magnetic run in fifty ended in another state."}}, "run_times": {"relaxation_and_ground_state": ["The learned potential PET-OMat, first guess at the structure, which DFT may not use (13 atoms): 11 s on 4 vCPUs (AMD EPYC).", "r²SCAN+rVV10 single point (13 atoms, 3×3×3 k-mesh, spin-polarised): 14 s on 4 vCPUs (AMD EPYC).", "r²SCAN+rVV10 single point, 15 runs (spin-polarised): from 5 s (13 atoms, 100 k-points, light settings) to 37 s (52 atoms, 100 k-points) on 16 vCPUs, summing to 4.2 min.", "r²SCAN+rVV10 relaxation, 3 runs (spin-polarised): from 14 s (13 atoms, 5×5×5 k-mesh, 5 steps) to 73 s (26 atoms, 64 k-points, 7 steps) on 16 vCPUs (AMD EPYC), summing to 1.7 min.", "r²SCAN+rVV10 single point with band energies, 2 runs (13 atoms, 400 k-points, spin-polarised): 20 s (bands at 3 k-points) and 31 s (bands at 90 k-points) on 16 vCPUs (AMD EPYC).", "Together these used 1.8 vCPU-hours."]}}